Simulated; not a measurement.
{"formula": "KZn13", "space_group": "Fm-3c", "property": "optical response and colour of a metal", "method": {"name": "r²SCAN", "program": "dft", "known_error": "In our tests on 21 metals, its reflectance near 633 nm missed the measured one by 4 percentage points in the median, but by 19 to 28 in copper, TiN and AuAl₂, and in an earlier test by 38 in VN."}, "notes": ["The spectrum is that of independent particles, without local fields or spin–orbit coupling. The free electrons' damping isn't calculated, but taken as 0.1 eV. The transitions between bands are smeared by 0.1 eV, and their lifetimes, which would smooth peaks and dips, are left out.", "A reflectance is a flat surface's at normal incidence, and the colour is that of its mirror reflection in daylight. They and ε are means over polarisations. The film is free-standing and has that mean ε, and the sunlight is AM1.5G. The sphere is far smaller than the wavelength, and a value for a range is a mean over photon energy. The dip is the lowest clear local minimum from 390 to 750 nm, and its place is only rough.", "The lowest plasmon is taken as the first energy at which ε₁ rises through zero with an ε₂ under 2, or under 5 if that zero is sharp. The strongest peak of energy loss can lie far higher. Over 8 eV ε₁ often grazes zero, so the plasmon can be many eV wide, and another zero could have counted. Its energy hasn't been tested against measurement."], "caution": "The crystal's structure or ground state is in some doubt; see the notes after the results.", "structure": {"cell": {"a": 12.147}, "sites": [["K", "8a", 0.25, 0.25, 0.25], ["Zn", "8b", 0, 0, 0], ["Zn", "96i", 0, 0.1187, 0.18]], "relaxed_in": "r²SCAN", "starting_structure": "a measured one from the Crystallography Open Database"}, "values": {"unscreened_plasma_energy_of_free_electrons_eV": 3.6, "lowest_plasmon_eV": 11.07, "interband_onset_eV": null, "reflectance_percent": {"450 nm": 69, "550 nm": 69, "633 nm": 71, "650 nm": 72}, "permittivity_at_633_nm": {"ε1": -17, "ε2": 36}, "dip_in_reflectance": {"wavelength_nm": 470, "reflectance_percent": 68}, "interband_ε2": {"0.5 eV": 20, "0.75 eV": 68, "1 eV": 66, "1.25 eV": 81, "1.5 eV": 55, "2 eV": 34, "3 eV": 18, "5 eV": 3.2}, "plasmonic_quality_−ε1/ε2_at_633_nm": 0.46, "colour_CIELAB": {"L*": 87, "a*": 1, "b*": 0, "C*": 1}, "sunlight_absorbed_by_an_opaque_piece_percent": 30, "daylight_through_a_10_nm_film_percent": 12, "absorption_of_a_small_sphere_in_water_um2_per_um3": {"400 to 700 nm": 8.4, "700 to 1350 nm": 2.2}, "mean_interband_ε2_from_800_to_2500_nm": 63}, "ground_state": {"method": "r²SCAN", "program": "dft", "energy_above_hull_meV_per_atom": 0, "magnetic_order": "none"}, "notes_on_the_results": {"notes": ["The mean ε₁ first rises through zero at 0.39 eV, but with an ε₂ of 31 that is too damped to count as a plasmon. The lowest zero that is sharp, or has little loss, is the plasmon at 11.07 eV.", "Up to 8 eV, the mean ε₂ of the transitions between bands has a local peak of 81 at 1.2 eV. It is already over 1 at 0.3 eV, the lowest energy that is looked at, so no onset is given. A clear window, in which it stays under 1 just above the plasmon, is looked for only where the plasmon lies under 5 eV.", "The absorption of a small sphere of it in water has no strong, clear peak between 0.5 and 5 eV, but rises to 98 μm² per μm³ by 5 eV. The sphere's plasmon needs ε₁ near −3.5 and a small ε₂.", "The remaining notes are on the crystal's structure and ground state.", "Its volume ends 6% smaller than in the measured structure from which it began, which is beyond the usual error."]}, "run_times": {"this_property": ["r²SCAN single point with independent-particle optics (28 atoms, 5×5×5 k-mesh, 300 bands, k·p interpolation between the k-points): 3.1 min on 4 vCPUs (AMD EPYC)."]}}